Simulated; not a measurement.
{"formula": "Ta2FePtSn2", "space_group": "I-42d", "property": "infrared spectrum", "method": {"name": "r²SCAN, from the harmonic vibrations at Γ and the Born charges", "program": "dft", "known_error": "In our tests of r²SCAN on 200 measured infrared and Raman lines of 41 crystals, half of the frequencies were within 1.6% and nine in ten within 7%, soft ones worst, but no intensity was compared with a measurement."}, "notes": ["By symmetry, the optical modes are 2A1 + 4B1, seen in Raman spectra alone; 5B2 + 9E, seen in both Raman and infrared spectra; and 4A2, seen in neither.", "The lines are at their harmonic, transverse frequencies. Stability away from Γ wasn't calculated. Intensities are areas, averaged over directions and for a mole of the formula as it's written. A relative one has the largest as 100, and is null where symmetry forbids the line. Brackets give the direction of the field that is absorbed. Only the main shares of the kinetic energy are given.", "The values leave out spin–orbit coupling.", "The remaining notes are on the crystal's structure and ground state.", "r²SCAN puts the magnetic metals Cr, Fe and Co too low in energy beside many of their compounds, so one that has been made can seem unstable, most of all where that element is among its competing phases.", "In an intermetallic compound, boride, carbide or silicide of a transition metal, the gap in r²SCAN can be too wide as well as too narrow."], "caution": "The crystal's structure or ground state is in some doubt; see the notes after the results.", "values": {"infrared_active_lines": 14, "strongest_line_cm-1": 280, "its_intensity_km_per_mol": 1364, "total_intensity_km_per_mol": 3848, "highest_polar_longitudinal_frequency_cm-1": 318, "lines": [{"frequency_cm-1": 97, "symmetry": "A2", "relative_intensity": null, "raman_active": false, "kinetic_energy": "Ta 63%, Sn 37%"}, {"frequency_cm-1": 98, "symmetry": "E (⊥ c)", "relative_intensity": 0, "raman_active": true, "kinetic_energy": "Sn 39%, Ta 38%, Pt 20%"}, {"frequency_cm-1": 99, "symmetry": "B2 (∥ c)", "relative_intensity": 2, "raman_active": true, "kinetic_energy": "Ta 47%, Sn 44%"}, {"frequency_cm-1": 103, "symmetry": "B1", "relative_intensity": null, "raman_active": true, "kinetic_energy": "Sn 42%, Ta 40%"}, {"frequency_cm-1": 108, "symmetry": "A1", "relative_intensity": null, "raman_active": true, "kinetic_energy": "Ta 61%, Sn 39%"}, {"frequency_cm-1": 109, "symmetry": "A2", "relative_intensity": null, "raman_active": false, "kinetic_energy": "Ta 60%, Sn 40%"}, {"frequency_cm-1": 125, "symmetry": "E (⊥ c)", "relative_intensity": 3, "raman_active": true, "kinetic_energy": "Pt 51%, Ta 26%, Sn 22%"}, {"frequency_cm-1": 131, "symmetry": "B2 (∥ c)", "relative_intensity": 6, "raman_active": true, "kinetic_energy": "Pt 49%, Ta 40%"}, {"frequency_cm-1": 135, "symmetry": "B1", "relative_intensity": null, "raman_active": true, "kinetic_energy": "Pt 63%, Ta 34%"}, {"frequency_cm-1": 139, "symmetry": "E (⊥ c)", "relative_intensity": 15, "raman_active": true, "kinetic_energy": "Ta 81%"}, {"frequency_cm-1": 149, "symmetry": "E (⊥ c)", "relative_intensity": 0, "raman_active": true, "kinetic_energy": "Sn 37%, Pt 32%, Ta 26%"}, {"frequency_cm-1": 168, "symmetry": "E (⊥ c)", "relative_intensity": 10, "raman_active": true, "kinetic_energy": "Ta 54%, Sn 36%"}, {"frequency_cm-1": 171, "symmetry": "B2 (∥ c)", "relative_intensity": 4, "raman_active": true, "kinetic_energy": "Sn 50%, Ta 47%"}, {"frequency_cm-1": 190, "symmetry": "E (⊥ c)", "relative_intensity": 4, "raman_active": true, "kinetic_energy": "Sn 61%, Pt 27%"}, {"frequency_cm-1": 198, "symmetry": "A2", "relative_intensity": null, "raman_active": false, "kinetic_energy": "Sn 63%, Ta 37%"}, {"frequency_cm-1": 207, "symmetry": "E (⊥ c)", "relative_intensity": 4, "raman_active": true, "kinetic_energy": "Sn 55%, Pt 22%, Ta 21%"}, {"frequency_cm-1": 209, "symmetry": "B2 (∥ c)", "relative_intensity": 6, "raman_active": true, "kinetic_energy": "Sn 55%, Pt 24%, Ta 21%"}, {"frequency_cm-1": 211, "symmetry": "B1", "relative_intensity": null, "raman_active": true, "kinetic_energy": "Sn 53%, Ta 25%, Pt 20%"}, {"frequency_cm-1": 215, "symmetry": "A2", "relative_intensity": null, "raman_active": false, "kinetic_energy": "Sn 61%, Ta 39%"}, {"frequency_cm-1": 215, "symmetry": "A1", "relative_intensity": null, "raman_active": true, "kinetic_energy": "Sn 61%, Ta 39%"}, {"frequency_cm-1": 253, "symmetry": "B2 (∥ c)", "relative_intensity": 76, "raman_active": true, "kinetic_energy": "Fe 82%, Sn 16%"}, {"frequency_cm-1": 257, "symmetry": "E (⊥ c)", "relative_intensity": 51, "raman_active": true, "kinetic_energy": "Fe 88%"}, {"frequency_cm-1": 280, "symmetry": "E (⊥ c)", "relative_intensity": 100, "raman_active": true, "kinetic_energy": "Fe 88%"}, {"frequency_cm-1": 288, "symmetry": "B1", "relative_intensity": null, "raman_active": true, "kinetic_energy": "Fe 94%"}]}, "structure": {"cell": {"a": 6.107, "c": 12.094}, "sites": [["Ta", "8d", 0.2348, 0.25, 0.125], ["Fe", "4a", 0, 0, 0], ["Pt", "4b", 0, 0, 0.5], ["Sn", "8d", 0.7638, 0.25, 0.125]], "relaxed_in": "r²SCAN", "starting_structure": "a calculated one from the Open Quantum Materials Database"}, "ground_state": {"method": "r²SCAN", "program": "dft", "energy_above_hull_meV_per_atom": 9, "magnetic_order": "none"}, "notes_on_the_results": {"notes": ["The Born charges, as means over directions and each element's atoms, are 4.18 for Ta, −7.21 for Fe, −4.92 for Pt and 1.89 for Sn. A line's dipole needn't follow from the mean Born charges, since their principal values run from 3.26 to 5.18 for Ta.", "The remaining notes are on the crystal's structure and ground state.", "The crystal lies 9 meV per atom above another structure of this formula, one from our own calculations in space group R3m."]}, "run_times": {"this_property": ["r²SCAN DFPT Γ-point phonons, permittivity and Born charges with their ground state (12 atoms, 5×5×5 k-mesh, further k-points of its own for the field's response): 99 s on 16 vCPUs (AMD EPYC)."]}}